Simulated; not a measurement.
{"formula": "CdAlAsSe", "space_group": "R3m", "property": "band gap under pressure", "method": {"name": "r²SCAN+rVV10, from cells of slightly less and more volume with the shape and atoms relaxed, at 0 K", "program": "dft", "known_error": "In our tests of r²SCAN on nine mostly stiff crystals without moments, the gap's dE/d ln V was on average 1.0 eV from the measured one and its dE/dP 7 meV per GPa, though a soft crystal's error per GPa can be many times that."}, "notes": ["The remaining notes are on the crystal's structure and ground state.", "The gap in r²SCAN+rVV10 is typically 20 to 30% too narrow, by our tests."], "values": {"gap_slope_with_pressure_meV_per_GPa": 73.9, "gap_slope_with_log_volume_eV": -4.78, "least_direct_gap_slope_with_log_volume_eV": -4.78, "hydrostatic_bulk_modulus_GPa": 64.7}, "structure": {"cell": {"a": 4.104, "c": 20.662}, "sites": [["Cd", "3a", 0, 0, 0], ["Al", "3a", 0, 0, 0.4935], ["As", "3a", 0, 0, 0.1254], ["Se", "3a", 0, 0, 0.6106]], "relaxed_in": "r²SCAN+rVV10", "starting_structure": "a calculated one, made by putting other elements into a structure from the Materials Project or the Crystallography Open Database and relaxing it with the learned potential PET-OMat"}, "ground_state": {"method": "r²SCAN+rVV10", "program": "dft", "energy_above_hull_meV_per_atom": 11, "band_gap_eV": 1.63, "magnetic_order": "none"}, "notes_on_the_results": {"notes": ["With 2% less and more volume (steps of 0.02 in ln V), and the shape and atoms relaxed, the pressure changes by +1.35 and −1.24 GPa, which is a bulk modulus of 64.7 GPa. Each 1% of volume changes a by 0.36% and c by 0.27%.", "The r²SCAN+rVV10 gap changes by +95 meV when squeezed and by −97 meV when stretched, so dE/d ln V is −4.78 eV and dE/dP is 73.9 meV per GPa.", "The gap stays direct, so the least direct gap has nearly the same slope."]}, "run_times": {"this_property": ["r²SCAN+rVV10 relaxation in a fixed cell, 5 runs (4 atoms, 400 k-points): from 12 s (1 step) to 40 s (4 steps) on 4 vCPUs (AMD EPYC), summing to 2.1 min.", "r²SCAN+rVV10 single point with band energies, 3 runs (4 atoms, 108 k-points, bands at 39 k-points): 6 to 7 s each on 4 vCPUs (AMD EPYC), summing to 19 s.", "Together these used 9.9 vCPU-minutes."]}}